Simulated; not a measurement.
{"material": "amorphous SiO₂/largely crystalline HfO₂ with an oxide layer of 75% Y and 25% Gd", "family": "dipole layers between amorphous silica and largely crystalline hafnia", "design": {"dopant": "Y", "codopant": "Gd", "share": 25}, "added_cations_1e14_per_cm2": {"Gd": 1.81, "Y": 5.44}, "method": "Learned potentials made this structure. NEP89 quenched the two films, and PET-MAD relaxed them, and then, with every mass set to 25 u, melted the middle of the stack at 5000 K, held it at 3200 K for 4.5 ps, cooled it to 1400 K in 9 ps and then to 100 K, and relaxed it. r²SCAN in VASP at 420 eV (PAW, Γ point, dipole correction) then relaxed it for up to 12 steps, towards 0.12 eV/Å. Atoms tagged 0 stayed where the potentials put them, and those tagged 2 moved as one body. A threshold shift is the vacuum step of a blank, which is the same stack with a layer of HfO₂, less this stack's. The learned potential is poor for open 4f shells, so it melted Y in place of Gd, and only the DFT relaxation tells the two apart. There Gd is trivalent, with its 4f electrons held in the core, so their levels are left out of the gap. Our DFT code has no PAW file of Eu, Gd or Yb with 4f in the core, so VASP calculated these cells. The undoped ones are our DFT code's.", "check_against_measurements": "This method missed its check: for six elements, differences between mean shifts were 0.32 V off, where 0.25 was allowed and predicting no change gives 0.44. That supports a large change's direction, and not its size. The other quantities are unchecked. Measured with Gd alone, in other stacks: about −0.35 V from a cap of unknown dose, though +0.11 V without the gate's silicon overlayer (Caraveo-Frescas et al., Applied Physics Letters, 2012). Measured with Y alone, in other stacks: −0.14 V for 0.1 nm of its oxide, and −0.22 V for 0.7 nm (Zheng et al., IEEE Transactions on Electron Devices, 2022).", "limits": "There is no silicon channel, gate metal or fixed charge, and the layer was put at the interface by hand. The potentials have no explicit long-range electrostatics. PET-MAD's energies favour large dipoles more than r²SCAN's do, so it probably exaggerates differences between layers. The slab's free faces can set its gap. The melt's height is fixed by an assumed volume for each oxide, which the added thickness mostly repeats.", "note": "This is one small glass. Its step scatters from glass to glass by 0.6 to 1.2 V, depending on the layer, so only the mean of many is a prediction. A state's shares are of its weight inside VASP's PAW spheres, and another division would give other shares.", "zero_of_the_shifts": "The blank only adds HfO₂ to HfO₂, which should shift nothing, yet its vacuum step lies 0.26 ± 0.05 V from that of the stack with no layer, for an unknown cause. So the zero of these shifts is unsure by about that much, and those from the blank were mostly more negative than the measured ones.", "threshold_shift_of_all_cells_V": {"mean": -0.417, "standard_error": 0.066, "cells": 128, "mean_from_the_stack_with_no_layer": -0.152}, "r2SCAN": {"vacuum_step_hafnia_less_silica_eV": -2.053, "slab_gap_eV": 3.82, "highest_filled_state_shares": {"O": 0.89, "Si": 0.01, "Hf": 0.0, "Gd": 0.09, "Y": 0.02}, "lowest_empty_state_shares": {"O": 0.15, "Si": 0.0, "Hf": 0.85, "Gd": 0.0, "Y": 0.0}, "threshold_shift_V": 1.046, "largest_force_left_eV_per_angstrom": 0.115, "dopants": {"Gd": {"effective_coordination_number": 4.84, "oxygen_bond_angstrom": 2.261, "share_of_its_oxygens_on_Si": 0.6, "share_of_its_oxygens_on_Hf": 0.4}, "Y": {"effective_coordination_number": 5.07, "oxygen_bond_angstrom": 2.25, "share_of_its_oxygens_on_Si": 0.48, "share_of_its_oxygens_on_Hf": 0.64}}, "Si_O_Si_bridges": 39, "oxygens_on_one_Si": 18, "O_O_bonds": 0}, "structure_from_the_learned_potentials": {"cell_angstrom": [10.5, 10.5, 29.0], "elements": "O Si O Si O O O O O O Si O Si O O O O Si O Si O O O Si O O Si O O O O Si Si Si O O Si O Si O O O O O O O Si Si Si O Si O Si Si O Si O O O O Si O Si Si O O O O O O Si O O Hf O O Hf Hf Hf Hf O Hf O O Hf O Hf Hf Hf Hf O Hf O O O Hf O O Hf Hf O O O O O O O O O O O Hf Hf O O O O O Hf O Hf Hf O Hf Hf O O O Hf O O O O O O O Hf O O O O O O O O Gd Gd Y O O Y O Y Y Y O O O O O O O O Y", "tags": "01110011101001001010010001100110000011100011000111010000011110111111101121121222211212222111122112211222212212121121222121121112222112111112121111111111111111111111", "positions_angstrom": [[3.092, 1.121, 7.417], [9.399, 5.545, 15.613], [5.346, 5.799, 9.582], [5.866, 8.879, 10.639], [2.183, 6.984, 5.626], [3.866, 6.94, 7.667], [1.286, 1.896, 9.611], [1.871, 8.1, 10.508], [0.259, 2.283, 11.936], [9.058, 6.115, 8.335], [2.838, 9.448, 10.407], [5.565, 9.463, 7.259], [1.804, 0.98, 8.383], [0.066, 6.336, 10.368], [3.583, 2.873, 5.603], [0.832, 9.074, 6.265], [9.079, 1.59, 9.951], [8.568, 6.41, 6.825], [2.218, 10.091, 9.085], [7.041, 9.083, 7.82], [3.903, 4.361, 7.9], [8.734, 6.998, 15.292], [1.005, 6.893, 7.938], [4.42, 4.039, 6.386], [9.868, 6.897, 5.936], [2.828, 6.726, 14.814], [6.09, 3.127, 11.56], [9.535, 0.22, 5.256], [8.294, 2.97, 7.886], [10.478, 10.317, 10.975], [4.372, 9.08, 10.081], [8.001, 0.454, 5.789], [0.483, 0.132, 5.991], [3.167, 1.306, 5.812], [6.786, 10.088, 5.051], [8.024, 4.979, 6.202], [7.459, 7.944, 14.968], [7.848, 6.24, 10.626], [9.161, 5.713, 9.869], [7.524, 7.674, 7.067], [7.779, 2.079, 5.611], [0.487, 0.898, 7.438], [6.925, 8.836, 9.399], [0.452, 1.028, 16.662], [7.997, 10.326, 7.318], [5.934, 3.531, 6.593], [3.774, 6.914, 6.022], [8.311, 2.9, 9.491], [0.055, 1.38, 10.62], [5.276, 3.614, 18.881], [7.532, 3.424, 6.534], [7.924, 9.269, 14.064], [3.947, 5.738, 8.773], [5.308, 9.598, 5.662], [4.627, 8.132, 5.311], [0.841, 7.464, 6.414], [4.285, 0.281, 5.244], [6.811, 2.945, 10.105], [6.338, 10.076, 11.588], [2.717, 10.229, 11.834], [1.324, 7.186, 15.055], [4.343, 5.45, 5.558], [1.379, 6.84, 9.558], [6.268, 6.036, 10.91], [9.19, 4.124, 10.09], [6.063, 4.748, 11.877], [4.666, 2.431, 11.631], [2.631, 5.807, 9.699], [6.197, 7.156, 14.442], [1.712, 0.873, 5.18], [1.109, 1.109, 15.165], [6.263, 4.521, 16.18], [3.706, 3.115, 21.942], [6.083, 8.112, 18.043], [10.483, 7.113, 18.663], [8.906, 8.361, 23.896], [1.474, 8.348, 18.194], [10.203, 3.11, 23.525], [2.292, 8.362, 22.424], [4.955, 3.11, 23.526], [6.426, 10.11, 22.134], [6.051, 2.786, 15.16], [8.186, 0.123, 18.057], [8.955, 6.609, 21.939], [9.025, 10.281, 19.794], [8.906, 1.363, 23.896], [10.203, 6.61, 23.524], [10.204, 10.109, 23.525], [7.54, 1.36, 22.421], [1.304, 1.161, 18.551], [1.188, 2.582, 14.542], [3.64, 3.007, 19.799], [0.284, 9.805, 18.963], [8.955, 10.109, 21.939], [3.657, 8.363, 23.9], [6.772, 4.811, 18.109], [7.881, 1.461, 14.911], [3.656, 4.867, 23.901], [2.29, 4.863, 22.425], [3.744, 6.628, 19.742], [5.388, 10.048, 18.23], [0.847, 4.86, 23.947], [3.656, 1.364, 23.899], [8.906, 4.862, 23.897], [1.178, 6.612, 22.136], [7.595, 6.707, 18.294], [8.957, 3.111, 21.938], [6.1, 8.36, 23.945], [7.784, 1.378, 20.37], [6.428, 3.11, 22.136], [10.228, 1.668, 19.622], [4.954, 10.11, 23.526], [6.876, 0.357, 13.264], [8.156, 8.445, 20.218], [6.099, 1.36, 23.947], [4.69, 8.115, 16.611], [1.177, 3.111, 22.137], [1.178, 10.112, 22.136], [7.541, 4.86, 22.421], [5.844, 7.485, 11.487], [2.29, 1.362, 22.425], [8.949, 6.56, 19.772], [9.043, 4.509, 14.455], [7.54, 8.361, 22.422], [4.001, 10.034, 19.809], [2.845, 4.857, 20.291], [4.864, 1.321, 20.065], [3.706, 10.112, 21.941], [4.954, 6.61, 23.525], [6.427, 6.61, 22.134], [3.706, 6.613, 21.941], [5.152, 6.184, 18.296], [5.352, 1.694, 16.597], [0.848, 8.361, 23.949], [2.501, 6.572, 18.144], [2.426, 1.228, 20.28], [8.977, 3.198, 19.88], [5.075, 8.235, 19.892], [10.22, 4.748, 19.75], [0.848, 1.36, 23.949], [2.762, 10.171, 18.074], [6.099, 4.859, 23.947], [2.528, 8.345, 20.159], [0.553, 5.85, 15.723], [1.202, 8.368, 16.227], [0.804, 9.432, 12.657], [0.892, 5.036, 17.944], [6.394, 1.501, 18.549], [2.162, 3.003, 18.303], [0.576, 7.66, 13.74], [4.294, 10.244, 16.194], [10.443, 0.323, 14.286], [4.682, 6.158, 15.524], [3.339, 1.882, 13.181], [8.902, 10.355, 16.021], [7.661, 4.896, 20.236], [7.867, 3.09, 18.242], [9.212, 4.979, 17.115], [2.557, 0.422, 14.945], [4.435, 3.399, 14.329], [7.081, 2.409, 12.727], [5.197, 0.639, 14.158], [7.269, 8.78, 16.387], [9.586, 2.667, 13.64]]}, "structure_after_r2SCAN": {"cell_angstrom": [10.5, 10.5, 29.0], "elements": "O Si O Si O O O O O O Si O Si O O O O Si O Si O O O Si O O Si O O O O Si Si Si O O Si O Si O O O O O O O Si Si Si O Si O Si Si O Si O O O O Si O Si Si O O O O O O Si O O Hf O O Hf Hf Hf Hf O Hf O O Hf O Hf Hf Hf Hf O Hf O O O Hf O O Hf Hf O O O O O O O O O O O Hf Hf O O O O O Hf O Hf Hf O Hf Hf O O O Hf O O O O O O O Hf O O O O O O O O Gd Gd Y O O Y O Y Y Y O O O O O O O O Y", "tags": "01110011101001001010010001100110000011100011000111010000011110111111101121121222211212222111122112211222212212121121222121121112222112111112121111111111111111111111", "positions_angstrom": [[3.092, 1.121, 7.417], [9.332, 5.44, 15.665], [5.338, 5.786, 9.597], [5.899, 8.856, 10.641], [2.183, 6.984, 5.626], [3.866, 6.94, 7.667], [1.277, 1.865, 9.632], [1.909, 8.093, 10.499], [0.224, 2.109, 11.98], [9.058, 6.115, 8.335], [2.864, 9.445, 10.389], [5.565, 9.463, 7.259], [1.804, 0.98, 8.383], [0.061, 6.372, 10.374], [3.583, 2.873, 5.603], [0.832, 9.074, 6.265], [9.084, 1.557, 9.936], [8.568, 6.41, 6.825], [2.238, 10.087, 9.073], [7.041, 9.083, 7.82], [3.903, 4.361, 7.9], [8.689, 6.892, 15.296], [1.005, 6.893, 7.938], [4.42, 4.039, 6.386], [9.868, 6.897, 5.936], [2.784, 6.567, 14.887], [6.101, 3.1, 11.594], [9.535, 0.22, 5.256], [8.294, 2.97, 7.886], [10.469, 10.21, 10.891], [4.403, 9.082, 10.097], [8.001, 0.454, 5.789], [0.483, 0.132, 5.991], [3.167, 1.306, 5.812], [6.786, 10.088, 5.051], [8.024, 4.979, 6.202], [7.415, 7.838, 14.961], [7.853, 6.166, 10.636], [9.18, 5.698, 9.862], [7.524, 7.674, 7.067], [7.779, 2.079, 5.611], [0.487, 0.898, 7.438], [6.944, 8.811, 9.395], [0.496, 0.882, 16.683], [7.997, 10.326, 7.318], [5.934, 3.531, 6.593], [3.774, 6.914, 6.022], [8.349, 2.892, 9.491], [0.045, 1.29, 10.606], [5.29, 3.488, 18.887], [7.532, 3.424, 6.534], [7.899, 9.16, 14.065], [3.947, 5.738, 8.773], [5.308, 9.598, 5.662], [4.627, 8.132, 5.311], [0.841, 7.464, 6.414], [4.285, 0.281, 5.244], [6.873, 2.956, 10.162], [6.395, 10.05, 11.588], [2.718, 10.226, 11.822], [1.277, 7.052, 15.071], [4.343, 5.45, 5.558], [1.383, 6.841, 9.553], [6.27, 6.0, 10.923], [9.275, 4.103, 10.052], [6.047, 4.723, 11.905], [4.677, 2.392, 11.623], [2.624, 5.796, 9.691], [6.147, 7.043, 14.46], [1.712, 0.873, 5.18], [1.152, 0.951, 15.183], [6.264, 4.405, 16.213], [3.729, 2.992, 21.938], [6.068, 7.992, 18.06], [10.509, 7.008, 18.72], [8.93, 8.238, 23.893], [1.481, 8.238, 18.206], [10.226, 2.987, 23.521], [2.315, 8.24, 22.42], [4.978, 2.988, 23.523], [6.45, 9.988, 22.131], [6.124, 2.702, 15.144], [8.205, -0.031, 18.065], [8.979, 6.487, 21.935], [9.045, 10.166, 19.793], [8.929, 1.24, 23.893], [10.226, 6.487, 23.521], [10.228, 9.987, 23.522], [7.564, 1.238, 22.417], [1.328, 1.028, 18.568], [1.236, 2.438, 14.574], [3.662, 2.885, 19.802], [0.306, 9.69, 18.992], [8.978, 9.986, 21.936], [3.681, 8.241, 23.896], [6.789, 4.694, 18.128], [7.928, 1.326, 14.913], [3.68, 4.744, 23.897], [2.314, 4.741, 22.421], [3.744, 6.511, 19.749], [5.404, 9.924, 18.249], [0.871, 4.738, 23.943], [3.68, 1.241, 23.896], [8.93, 4.739, 23.894], [1.201, 6.49, 22.132], [7.574, 6.615, 18.33], [8.98, 2.988, 21.935], [6.123, 8.237, 23.941], [7.8, 1.253, 20.374], [6.452, 2.987, 22.132], [10.226, 1.556, 19.583], [4.978, 9.987, 23.522], [6.907, 0.291, 13.275], [8.182, 8.326, 20.239], [6.122, 1.237, 23.944], [4.67, 7.986, 16.652], [1.201, 2.988, 22.134], [1.201, 9.99, 22.133], [7.565, 4.738, 22.418], [5.873, 7.464, 11.492], [2.313, 1.239, 22.422], [8.952, 6.441, 19.768], [8.941, 4.344, 14.568], [7.564, 8.238, 22.418], [4.008, 9.914, 19.811], [2.857, 4.736, 20.291], [4.858, 1.201, 20.049], [3.729, 9.989, 21.938], [4.977, 6.487, 23.521], [6.45, 6.487, 22.131], [3.73, 6.491, 21.937], [5.16, 6.052, 18.335], [5.445, 1.562, 16.564], [0.872, 8.238, 23.945], [2.517, 6.478, 18.151], [2.432, 1.107, 20.295], [8.982, 3.07, 19.888], [5.061, 8.116, 19.896], [10.208, 4.625, 19.764], [0.872, 1.237, 23.945], [2.775, 10.039, 18.087], [6.122, 4.737, 23.943], [2.536, 8.226, 20.171], [0.486, 5.721, 15.73], [1.127, 8.223, 16.257], [0.8, 9.327, 12.61], [0.911, 4.903, 17.964], [6.41, 1.376, 18.541], [2.205, 2.855, 18.316], [0.576, 7.536, 13.733], [4.36, 10.127, 16.177], [10.464, 0.187, 14.312], [4.652, 6.025, 15.566], [3.379, 1.769, 13.171], [8.93, 10.187, 16.029], [7.669, 4.771, 20.243], [7.88, 2.973, 18.256], [9.145, 4.934, 17.194], [2.591, 0.255, 14.95], [4.483, 3.261, 14.361], [7.043, 2.37, 12.8], [5.227, 0.516, 14.145], [7.212, 8.676, 16.382], [9.636, 2.558, 13.717]]}, "run_times": ["melt and quench of 2 cells with the learned potential PET-MAD, 64 runs (164 atoms): 2,762 to 4,802 s each on 4 vCPUs (AMD EPYC, Intel Xeon).", "r²SCAN relaxation in VASP, 128 runs (164 atoms): 996 to 7,577 s each on 16 vCPUs (AMD EPYC, Intel Xeon).", "HSE06 single point in VASP, 4 runs (164 atoms): 1,537 to 2,194 s each on 16 vCPUs (AMD EPYC, Intel Xeon)."]}